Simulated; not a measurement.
{"formula": "C12H4B2Br2Cl4", "space_group": "C2/c", "property": "band gap under pressure", "method": {"name": "r²SCAN+rVV10, from cells of slightly less and more volume with the shape and atoms relaxed, at 0 K", "program": "dft", "known_error": "In our tests of r²SCAN on nine mostly stiff crystals without moments, the gap's dE/d ln V was on average 1.0 eV from the measured one and its dE/dP 7 meV per GPa, though a soft crystal's error per GPa can be many times that."}, "notes": ["Its molecules, chains or layers are only weakly bound to one another, so the modulus, and any slope per GPa, is rough.", "The remaining notes are on the crystal's structure and ground state.", "In a crystal of molecules, the gap in r²SCAN+rVV10 was typically 35 to 45% narrower than by G₀W₀ in our tests."], "caution": "Some of these results are doubtful; see the notes after them.", "values": {"gap_slope_with_pressure_meV_per_GPa": -80.7, "gap_slope_with_log_volume_eV": 0.98, "least_direct_gap_slope_with_log_volume_eV": 0.98, "hydrostatic_bulk_modulus_GPa": 12.2}, "structure": {"cell": {"a": 20.922, "b": 3.83, "c": 17.902, "beta": 103.2}, "sites": [["C", "8f", 0.0374, 0.1803, 0.0731], ["C", "8f", 0.0698, 0.1447, 0.0117], ["C", "8f", 0.0705, 0.3422, 0.1408], ["C", "8f", 0.1337, 0.271, 0.0213], ["C", "8f", 0.1345, 0.4624, 0.1497], ["C", "8f", 0.1663, 0.4256, 0.0896], ["H", "8f", 0.0467, 0.3741, 0.1882], ["H", "8f", 0.1594, 0.2477, 0.9753], ["B", "8f", 0.0332, 0.036, 0.4368], ["Br", "8f", 0.0763, 0.0769, 0.3526], ["Cl", "8f", 0.1732, 0.3484, 0.7348], ["Cl", "8f", 0.2456, 0.4297, 0.5989]], "relaxed_in": "r²SCAN+rVV10", "starting_structure": "a measured one from the Crystallography Open Database"}, "ground_state": {"method": "r²SCAN+rVV10", "program": "dft", "energy_above_hull_meV_per_atom": 272, "band_gap_eV": 2.1, "magnetic_order": "none"}, "notes_on_the_results": {"notes": ["With 2% less and more volume (steps of 0.02 in ln V), and the shape and atoms relaxed, the pressure changes by +0.27 and −0.22 GPa, which is a bulk modulus of 12.2 GPa. Each 1% of volume changes a by 0.22%, b by 0.51% and c by 0.30%, and the angles too.", "The r²SCAN+rVV10 gap changes by −20 meV when squeezed and by +20 meV when stretched, so dE/d ln V is 0.98 eV and dE/dP is −80.7 meV per GPa.", "The gap stays direct, so the least direct gap has nearly the same slope.", "A slope of under 1 eV in the volume is within the method's error, so even its sign is unsure."]}, "run_times": {"this_property": ["r²SCAN+rVV10 relaxation in a fixed cell, 7 runs (48 atoms, 60 k-points): from 21 s (1 step) to 78 s (7 steps) on 16 vCPUs (Intel Xeon), summing to 5.7 min.", "r²SCAN+rVV10 single point with band energies, 3 runs (48 atoms, 20 k-points, bands at 27 k-points): 16 to 29 s each on 16 vCPUs (Intel Xeon), summing to 63 s.", "Together these used 1.8 vCPU-hours."]}}